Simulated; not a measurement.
{"formula": "C30H26Cu3N4O10", "space_group": "P-1", "property": "surface energy and band edges", "of": {"face": "(1 1 -1)", "termination": "H (out of C2H2), with COH3 (out of C2O3H4) at 1.11 Å, H at 1.58 Å, CO2H (out of C2O3H4) at 1.80 Å, 2 C at 2.16 Å, O at 2.41 Å, CuH at 2.64 Å, H at 2.76 Å, C2H (out of C2H2) at 2.89 Å and C3NH at 3.16 Å beneath it as cut"}, "method": {"name": "r²SCAN+rVV10 on a slab, with HSE06 for the band edges that are marked so", "program": "dft", "known_error": "Magnets with a gap are untested, and on ten faces of other crystals ionisation energies were on average 0.8 eV too low in r²SCAN and 0.4 eV off in HSE06, and up to 1.7 and 1.1 too low."}, "notes": ["The slab was started in the crystal's magnetic order, and no other was tried at the face.", "Layers, chains or molecules can stay where the learned potential left them, with forces under the limit, so the outer atoms' moves are unsure.", "The moments are sizes, for each element's outermost atoms, however deep those lie. Each is within a sphere whose radius is about 0.4 of its atom's shortest bond, so a change in that bond at the face changes the value by that alone.", "The cut isn't flat, but goes round some atoms.", "The cut breaks 1.5 Cu–O (2.51 Å) bonds per nm², besides 3.0 H···O (1.73 to 1.99 Å) hydrogen bonds, for the two new faces together.", "The slab's atoms weren't shaken in DFT, so any distortion that orders the orbitals at the face may have been missed. In our tests with a U on six faces whose ions have a choice of orbitals, shaking lowered two surface energies, by 12 and 23%.", "The slab is bare and stoichiometric. A learned potential (PET-OMat) chose its cut and starting positions, from which r²SCAN+rVV10 relaxed it, with its middle held. A reconstruction may have been missed.", "The remaining notes are on the crystal's structure and ground state.", "r²SCAN binds monovalent Cu in oxides too weakly against divalent Cu and the metal, by about 0.1 eV for each Cu atom in our test against measurement. So it makes Cu₂O unstable against CuO and Cu, though the real one is stable.", "Without a U, the gap in r²SCAN+rVV10 of a compound with moments on an open d shell can be several times too narrow.", "r²SCAN+rVV10 can choose the wrong magnetic order, or give one to a crystal that really has none."], "caution": "The crystal's structure or ground state is in some doubt; see the notes after the results.", "structure": {"cell": {"a": 7.756, "b": 10.124, "c": 10.158, "alpha": 112.21, "beta": 94.37, "gamma": 106.36}, "sites": [["N", "2i", 0.155, 0.1543, 0.1969], ["N", "2i", 0.3031, 0.1283, 0.2542], ["H", "2i", 0.1066, 0.5517, 0.4133], ["H", "2i", 0.0596, 0.8355, 0.3142], ["H", "2i", 0.0715, 0.3195, 0.9176], ["H", "2i", 0.1425, 0.9982, 0.698], ["H", "2i", 0.1658, 0.3739, 0.6088], ["H", "2i", 0.2494, 0.3725, 0.3553], ["H", "2i", 0.2971, 0.3673, 0.8845], ["H", "2i", 0.2646, 0.2298, 0.4613], ["H", "2i", 0.3157, 0.1593, 0.9313], ["H", "2i", 0.2619, 0.3793, 0.0591], ["H", "2i", 0.2797, 0.7235, 0.1817], ["H", "2i", 0.4504, 0.5568, 0.7937], ["H", "2i", 0.4451, 0.2771, 0.6791], ["Cu", "1a", 0, 0, 0], ["Cu", "2i", 0.4024, 0.9902, 0.1224], ["C", "2i", 0.0127, 0.6688, 0.7658], ["C", "2i", 0.0142, 0.5251, 0.6703], ["C", "2i", 0.1394, 0.2872, 0.2641], ["C", "2i", 0.1667, 0.7648, 0.8781], ["C", "2i", 0.1683, 0.4853, 0.6817], ["C", "2i", 0.1777, 0.8293, 0.3727], ["C", "2i", 0.2081, 0.3142, 0.942], ["C", "2i", 0.2047, 0.8855, 0.5218], ["C", "2i", 0.3031, 0.7683, 0.2993], ["C", "2i", 0.3272, 0.7255, 0.8865], ["C", "2i", 0.3267, 0.5862, 0.7871], ["C", "2i", 0.3538, 0.181, 0.3954], ["C", "2i", 0.3611, 0.8857, 0.605], ["C", "2i", 0.455, 0.7662, 0.3762], ["C", "2i", 0.4874, 0.824, 0.5302], ["O", "2i", 0.0861, 0.9446, 0.5942], ["O", "2i", 0.1742, 0.8962, 0.9812], ["O", "2i", 0.1935, 0.1596, 0.8974], ["O", "2i", 0.3774, 0.9461, 0.7447], ["O", "2i", 0.4723, 0.8293, 0.989]], "relaxed_in": "r²SCAN+rVV10", "starting_structure": "a measured one from the Crystallography Open Database", "slab": {"atoms": 219, "thickness_A": 15.5, "surface_cell": {"a": 11.31, "b": 12.3, "gamma": 74.9}}}, "values": {"surface_energy_J_per_m2": 0.19, "ionisation_energy_eV": 4.75, "electron_affinity_eV": 3.97, "ionisation_energy_hse06_eV": 5.22, "electron_affinity_hse06_eV": 3.15, "gap_at_face_eV": 0.79, "tensile_surface_stress_averaged_over_directions_N_per_m": 0.1, "outer_atoms_move_out_from_slab_middle_A": {"H": 0.02}, "moment_within_spheres_of_topmost_atoms_μB": {"Cu": 0.63}, "their_moment_within_spheres_in_the_crystal_μB": {"Cu": 0.64}}, "ground_state": {"method": "r²SCAN+rVV10", "program": "dft", "energy_above_hull_meV_per_atom": 274, "magnetic_order": "ferrimagnetic", "kind_of_order_is_decided_in_this_method": false}, "notes_on_the_results": {"notes": ["The remaining notes are on the crystal's structure and ground state.", "Its volume ends 6% smaller than in the measured structure from which it began. The calculation leaves out thermal and zero-point expansion.", "The magnetic order is undecided, since the lowest states are too close to rank with confidence."]}, "run_times": {"this_property": ["The learned potential PET-OMat, first guess at the structure, which DFT may not use (73 atoms): 63 s on 4 vCPUs (AMD EPYC).", "The learned potential PET-OMat, screening and relaxations of candidate slabs, 6 runs: from 10 s (at most 96 atoms) to 26 min (at most 200 atoms, 11 faces) on 16 vCPUs (Intel Xeon), summing to 45 min.", "r²SCAN+rVV10 relaxation in a fixed cell, 6 runs (spin-polarised, cell with vacuum): from 2.1 min (146 atoms, 9 k-points, 8 steps) to 5.7 min (219 atoms, 4 k-points, 10 steps) on 16 vCPUs (AMD EPYC), summing to 25 min.", "r²SCAN+rVV10 single point, 12 runs (spin-polarised): from 52 s (146 atoms, 6 k-points, cell with vacuum) to 3.4 min (219 atoms, 12 k-points, cell with vacuum) on 16 vCPUs, summing to 20 min.", "r²SCAN+rVV10 single point with band energies, 5 runs (spin-polarised): from 15 s (73 atoms, 12 k-points, bands at 1 k-point) to 5.5 min (219 atoms, 9 k-points, bands at 14 k-points, cell with vacuum) on 16 vCPUs (AMD EPYC), summing to 17 min.", "HSE06 single point with band energies (73 atoms, 12 k-points, bands at 4 k-points, spin-polarised): 78 s on 32 vCPUs (AMD EPYC).", "HSE06 single point, 3 runs (146 atoms, spin-polarised, cell with vacuum): from 11 min (4 k-points) to 14 min (6 k-points) on 16 vCPUs (AMD EPYC), summing to 38 min.", "Together these used 39 vCPU-hours.", "These runs were for 3 cuts of its faces together."]}}